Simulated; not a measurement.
{"formula": "SrCuScTe2S", "space_group": "Cmcm", "property": "Seebeck coefficient against doping and temperature", "of": {"carriers": "electrons"}, "method": {"name": "Boltzmann equation at a constant relaxation time, on HSE06's bands with spin–orbit coupling, as our own script fitted them to its levels and r²SCAN's", "program": "The DFT code and BoltzTraP2 26.3.1", "known_error": "In our tests on 16 doped crystals with gaps under 1 eV in r²SCAN, it missed 66 measured coefficients by 20 μV/K in the median, and nine in ten by under 70. Our checks add no k-points between the lines that a note describes, so a value can occasionally be off by several times what they show, above all where many bands cross near an edge, as in a supercell."}, "notes": ["Each mass is that of one parabolic band with as many electrons and the same conductivity or Seebeck coefficient. Those are of the electrons alone, and count the undoped crystal's own among them.", "The values without an axis are for grains of all orientations side by side.", "While one sign of carrier conducts, the coefficient depends on how the relaxation time changes with energy, and not on its length. The second set of values has scattering in proportion to the density of states, which in doped crystals missed measurements by more, nearly always falling short, and sometimes had the wrong sign.", "The highest power factor is sought among the dopings of 10¹⁷ to 10²¹ per cm³ that give the coefficient the carriers' own sign, and leave the Fermi level within 0.5 eV of the gap.", "Doping only moves the Fermi level in the static crystal's bands, which is crude at 10²¹ per cm³. Phonon drag and polarons are left out, and whether the crystal can be so doped or so heated isn't calculated.", "The remaining notes are on the crystal's structure and ground state.", "r²SCAN puts Cu's and Ag's filled d levels too high, so such a compound's gap is typically 0.6 to 1.1 eV too narrow, and can close."], "caution": "Some of these results are doubtful; see the notes after them.", "structure": {"cell": {"a": 4.111, "b": 14.204, "c": 10.253}, "sites": [["Sr", "4c", 0, 0.2769, 0.25], ["Cu", "4c", 0, 0.5184, 0.25], ["Sc", "4a", 0, 0, 0], ["Te", "8f", 0, 0.3602, 0.5586], ["S", "4c", 0, 0.9373, 0.25]], "relaxed_in": "r²SCAN", "starting_structure": "a calculated one from the Open Quantum Materials Database"}, "values": {"net_doping_per_cm3": [1e+18, 1e+19, 1e+20, 1e+21], "seebeck_coefficient_microvolt_per_K": {"300 K": [-396, -207, -69, null], "600 K": [-491, -296, -126, null], "900 K": [-514, -354, -174, -65]}, "seebeck_coefficient_with_scattering_by_density_of_states_microvolt_per_K": {"300 K": [-346, -160, -38, null], "600 K": [-434, -240, -76, null], "900 K": [-461, -289, -110, -5]}, "seebeck_coefficient_by_axis_microvolt_per_K": {"a": {"300 K": [-398, -209, -71, null], "600 K": [-496, -301, -133, null], "900 K": [-522, -364, -186, -80]}, "b": {"300 K": [-393, -204, -64, null], "600 K": [-483, -288, -115, null], "900 K": [-489, -336, -151, -5]}, "c": {"300 K": [-394, -205, -67, null], "600 K": [-488, -293, -122, null], "900 K": [-528, -346, -164, -40]}}, "conductivity_over_relaxation_time_1e18_per_ohm_m_s": {"300 K": [0.063, 0.62, 5.7, null], "600 K": [0.059, 0.58, 5.4, null], "900 K": [0.057, 0.54, 5.0, 34]}, "conductivity_over_relaxation_time_by_axis_1e18_per_ohm_m_s": {"a": {"300 K": [0.1, 1.0, 9.4, null], "600 K": [0.097, 0.96, 9.2, null], "900 K": [0.097, 0.92, 8.9, 74]}, "b": {"300 K": [0.053, 0.52, 4.5, null], "600 K": [0.047, 0.47, 4.1, null], "900 K": [0.044, 0.41, 3.6, 13]}, "c": {"300 K": [0.035, 0.35, 3.1, null], "600 K": [0.032, 0.32, 2.9, null], "900 K": [0.03, 0.29, 2.6, 14]}}, "undoped_seebeck_coefficient_microvolt_per_K": {"600 K": 4, "900 K": -3}, "undoped_seebeck_coefficient_with_scattering_by_density_of_states_microvolt_per_K": {"600 K": -76, "900 K": -116}, "undoped_seebeck_coefficient_by_axis_microvolt_per_K": {"a": {"600 K": 62, "900 K": 19}, "b": {"600 K": 64, "900 K": 91}, "c": {"600 K": -376, "900 K": -316}}, "undoped_conductivity_over_relaxation_time_1e18_per_ohm_m_s": {"600 K": 0.00049, "900 K": 0.017}, "undoped_conductivity_over_relaxation_time_by_axis_1e18_per_ohm_m_s": {"a": {"600 K": 0.00086, "900 K": 0.031}, "b": {"600 K": 0.00042, "900 K": 0.015}, "c": {"600 K": 0.0002, "900 K": 0.0066}}, "undoped_carriers_of_each_sign_per_cm3": {"600 K": 4200000000000000.0, "900 K": 1.6e+17}, "fermi_level_above_the_conduction_band_bottom_eV": {"300 K": [-0.05, 0.02, 0.15, null], "600 K": [-0.16, -0.04, 0.13, null], "900 K": [-0.3, -0.12, 0.1, 0.49]}, "conductivity_mass_in_electron_masses": {"300 K": [0.45, 0.45, 0.5, null], "600 K": [0.48, 0.48, 0.52, null], "900 K": [0.52, 0.52, 0.56, 0.84]}, "seebeck_mass_in_electron_masses": {"300 K": [0.47, 0.47, 0.51, null], "600 K": [0.49, 0.49, 0.52, null], "900 K": [0.52, 0.52, 0.55, 0.74]}, "highest_power_factor_over_relaxation_time_1e10_W_per_m_K2_s": {"300 K": 3.1, "600 K": 8.7, "900 K": 16}, "doping_at_that_power_factor_per_cm3": {"300 K": 3e+19, "600 K": 9e+19, "900 K": 2e+20}, "seebeck_coefficient_at_that_power_factor_microvolt_per_K": {"300 K": -131, "600 K": -131, "900 K": -123}, "gap_of_these_bands_eV": 0.9}, "ground_state": {"method": "r²SCAN", "program": "dft", "energy_above_hull_meV_per_atom": 45, "magnetic_order": "none"}, "notes_on_the_results": {"notes": ["The bands are r²SCAN's, corrected by a fit to HSE06's own levels at 36 k-points. Near the edges the fit misses a point that is left out of it by about 5 meV, on average.", "The bands have a gap of 0.90 eV, against a gap of 0.46 eV in r²SCAN with spin–orbit coupling. HSE06 was made self-consistent on a thin k-mesh, which can widen a narrow gap by about 0.05 eV.", "Within 0.3 eV of their bottom, the conduction bands have minima at the zone-boundary point k = (0, 1, 0) (one valley). Here k is in the reciprocal axes of the conventional cell. Valleys with a barrier of under 15 meV between them count as one. Where two bands cross, the interpolation can make the crossing look like a valley.", "The sums count the calculated bands' states within 1.2 eV of the band edges, with BoltzTraP2's limit on the Fermi function's argument (fd._FD_XMAX) set to 60. For the second set, our script finds the mean squared velocity at each energy in bins of 0.005 meV, on up to eight randomly shifted k-meshes.", "BoltzTraP2 interpolated the bands from 361 k-points that symmetry leaves distinct, and misses further points near the edges by about 1 meV. The crystal's lattice planes lie up to 10.3 Å apart, so each k-point near a band edge was put on a line of 12 across the zone, at right angles to those planes. As a check, the sums were repeated with lines of half as many, and with a Fourier series that is smoother from one line to the next, each time with other random shifts. That changes the given tables of Seebeck coefficients and conductivities by 2% or less, with a coefficient's size taken as at least 86 μV/K and at most 500.", "The undoped crystal's own electrons and holes change the coefficient by 10 μV/K or more up to 10¹⁸ per cm³ at 900 K, and the second set's often at heavier doping and lower temperature too. Those values hang on the gap, and on giving electrons and holes the same relaxation time.", "The undoped values hang on the gap, and the coefficient above all on the assumption that electrons and holes have the same relaxation time. At 600 K the two sets disagree even in its sign, so the bands alone don't settle it. At 600 K they hold only for a perfect crystal, since a real one's defects can outnumber so few carriers. At 300 K so few carriers cross the gap that they aren't given.", "A null Seebeck coefficient at one doping is where the Fermi level would lie over 0.5 eV beyond the gap, which wasn't calculated."]}, "run_times": {"this_property": ["r²SCAN+SOC single point with band energies, 6 runs (12 atoms, 81 k-points): from 14 s (bands at 16 k-points) to 85 s (bands at 86 k-points) on 16 vCPUs, summing to 4.2 min.", "Gaussian-process model of a hybrid's correction to the bands, 3 runs: 1 to 2 s each on 4 vCPUs (AMD EPYC), summing to 4 s.", "HSE06+SOC single point with band energies, 2 runs (12 atoms, 12 k-points, light settings): 89 s (bands at 12 k-points) and 4.9 min (bands at 18 k-points) on 16 vCPUs.", "r²SCAN+SOC single point with band energies, 2 runs (12 atoms, 81 k-points, bands at 92 k-points): 69 to 75 s each on 16 vCPUs (Intel Xeon).", "BoltzTraP2, band interpolation and Boltzmann transport, 3 runs (12 atoms, 8 bands): from 22 s to 35 s (both of those: 361 irreducible k-points) on 4 vCPUs (AMD EPYC), summing to 91 s.", "BoltzTraP2, band interpolation and search for valleys (12 atoms, 8 bands, 183 irreducible k-points): 13 s on 4 vCPUs (AMD EPYC).", "Together these used 3.6 vCPU-hours."]}}